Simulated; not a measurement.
{"formula": "Ca6AgZn", "space_group": "I4/mmm", "property": "optical response and colour of a metal", "method": {"name": "r²SCAN", "program": "dft", "known_error": "In our tests on 21 metals, its reflectance near 633 nm missed the measured one by 4 percentage points in the median, but by 19 to 28 in copper, TiN and AuAl₂, and in an earlier test by 38 in VN."}, "notes": ["The spectrum is that of independent particles, without local fields or spin–orbit coupling. The free electrons' damping isn't calculated, but taken as 0.1 eV. The transitions between bands are smeared by 0.1 eV, and their lifetimes, which would smooth peaks and dips, are left out.", "A reflectance is a flat surface's at normal incidence, and the colour is that of its mirror reflection in daylight. They and ε are means over polarisations. The film is free-standing and has that mean ε, and the sunlight is AM1.5G. The sphere is far smaller than the wavelength, and a value for a range is a mean over photon energy.", "The lowest plasmon is taken as the first energy at which ε₁ rises through zero with an ε₂ under 2, or under 5 if that zero is sharp. The strongest peak of energy loss can lie far higher. Over 8 eV ε₁ often grazes zero, so the plasmon can be many eV wide, and another zero could have counted. Its energy hasn't been tested against measurement."], "structure": {"cell": {"a": 5.302, "c": 19.111}, "sites": [["Ca", "4e", 0, 0, 0.2507], ["Ca", "8g", 0, 0.5, 0.0929], ["Ag", "2a", 0, 0, 0], ["Zn", "2b", 0, 0, 0.5]], "relaxed_in": "r²SCAN", "starting_structure": "a calculated one from the Alexandria database"}, "values": {"unscreened_plasma_energy_of_free_electrons_eV": 4.1, "polarisation_of_plasmon_and_onset": "none, as they are those of the mean ε", "lowest_plasmon_eV": 9.39, "interband_onset_eV": null, "reflectance_percent": {"450 nm": 48, "550 nm": 74, "633 nm": 79, "650 nm": 80}, "permittivity_at_633_nm": {"ε1": -9.3, "ε2": 4.1}, "interband_ε2": {"0.5 eV": 46, "0.75 eV": 25, "1 eV": 17, "1.25 eV": 15, "1.5 eV": 9.8, "2 eV": 3.6, "3 eV": 3.2, "5 eV": 3.2}, "plasmonic_quality_−ε1/ε2_at_633_nm": 2.3, "colour_CIELAB": {"L*": 88, "a*": -2, "b*": 21, "C*": 21}, "sunlight_absorbed_by_an_opaque_piece_percent": 27, "daylight_through_a_10_nm_film_percent": 65, "width_of_hyperbolic_range_eV": 0.0, "absorption_of_a_small_sphere_in_water_um2_per_um3": {"400 to 700 nm": 63, "700 to 1350 nm": 4.8}, "mean_interband_ε2_from_800_to_2500_nm": 20}, "ground_state": {"method": "r²SCAN", "program": "dft", "energy_above_hull_meV_per_atom": 25, "magnetic_order": "none"}, "notes_on_the_results": {"notes": ["The free electrons' plasma energy is 4.10 eV (4.1 across c and 4.2 along c). The mean ε₁ first rises through zero at 4.03 eV, but with an ε₂ of 2.2 that is too damped to count as a plasmon. With such a loss a zero counts only if its width is under a fifth of its energy, and this one's width is 2.00 eV. The lowest zero that is sharp, or has little loss, is the plasmon at 9.39 eV. By axis, the lowest plasmons are: none under 8 eV (a zero at 4.15 eV is too damped) across c and 3.80 eV along c.", "Up to 8 eV, the mean ε₂ of the transitions between bands has local peaks of 3.2 at 3.0 eV and 3.2 at 5.0 eV. It is already over 1 at 0.3 eV, the lowest energy that is looked at, so no onset is given. A clear window, in which it stays under 1 just above the plasmon, is looked for only where the plasmon lies under 5 eV.", "At 633 nm, depending on the polarisation, it reflects 80% across c and 77% along c, a contrast of 2 points by the unrounded values.", "Between 0.5 and 5 eV, a small sphere of it in water absorbs with its most prominent peak at 3.33 eV, where its cross-section for each volume is 101 μm² per μm³ and ε is −2.0 + 2.5i. The sphere's plasmon needs ε₁ near −3.5 and a small ε₂.", "From 3.80 eV to 4.14 eV, ε₁ is negative for one polarisation and positive for another, and that is the widest of several such stretches. But to count as hyperbolic it has to be larger in size than ε₂ in both, and no such range is 0.05 eV wide. Within that stretch it comes nearest at 3.93 eV, where ε is −0.52 + 2.2i across c and 0.46 + 2.0i along c."]}, "run_times": {"this_property": ["r²SCAN single point with independent-particle optics (8 atoms, 243 k-points, 149 bands, k·p interpolation between the k-points): 89 s on 4 vCPUs (AMD EPYC)."]}}